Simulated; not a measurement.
{"formula": "TiFeGe", "space_group": "I4/mmm", "property": "relaxed structure and formation energy", "method": {"name": "r²SCAN", "program": "dft", "known_error": "On magnetic metals in our tests, it missed measured formation enthalpies by 0.08 eV per atom and volumes by 2% on average. Its competing phases and elements may have used any of our builds. Put on one zero, their energies agreed within 0.13 meV per atom in nine of ten, but about one magnetic run in fifty ended in another state."}, "notes": ["A learned potential took the relaxation's first steps, and DFT finished it. No distortion of lower symmetry was looked for, except any that an order of spins or orbitals brings, so the crystal may be unstable against one.", "The hull is built from a list of measured and predicted phases of these elements, in the same method. Most of those were relaxed by a learned potential and then loosely by DFT, which in a few left the potential's cell as it was.", "In our tests the cohesive energies of 22 transition metals missed by 0.4 eV per atom on average, and a compound carries its elements' errors in proportion.", "The states at the Fermi level are averaged over about 0.1 eV.", "The formation energy is relative to ω-Ti (lower in r²SCAN than its usual form), ferromagnetic bcc Fe and diamond Ge.", "r²SCAN puts the magnetic metals Cr, Fe and Co too low in energy beside many of their compounds, so one that has been made can seem unstable, most of all where that element is among its competing phases. In our tests, the formation energies of CoSb, Co₂P, Zr₂Co, HfCo₂, FeGe, FeSi and Cr₃Si lay about 0.1 to 0.2 eV per atom above measured ones, but those of Pt's alloys with Cr or Fe (CrPt₃, FePt, FePt₃ and Fe₃Pt) lay about as far below.", "r²SCAN can give a metal moments that are too large, or that the real one lacks, and can choose the wrong order."], "structure": {"cell": {"a": 3.605, "c": 13.404}, "sites": [["Ti", "4e", 0, 0, 0.1712], ["Fe", "4c", 0, 0.5, 0], ["Ge", "4e", 0, 0, 0.3664]], "relaxed_in": "r²SCAN", "before_relaxation": {"source": "a calculated one from the Alexandria database", "space_group": "I4/mmm", "cell": {"a": 3.643, "c": 13.017}, "sites": [["Ti", "4e", 0, 0, 0.1659], ["Fe", "4c", 0, 0.5, 0], ["Ge", "4e", 0, 0, 0.3692]]}}, "values": {"formation_energy_eV_per_atom": -0.501, "energy_above_hull_meV_per_atom": 11, "cohesive_energy_eV_per_atom": 4.91, "band_gap_eV": 0.0, "states_at_fermi_level_per_eV_per_atom": 0.55, "unenhanced_sommerfeld_coefficient_mJ_per_K2_per_mol_of_atoms": 1.29, "density_g_per_cm3": 6.72, "volume_Å3_per_atom": 14.52, "magnetic_order": "ferromagnetic", "kind_of_order_is_decided_in_this_method": true, "net_moment_μB_per_formula_unit": 2.53, "dimensions_of_bonding": 3, "is_polar": false, "nearest_neighbours_Å": {"Fe–Ge": 2.54, "Ti–Ge": 2.6}, "neighbours": {"Ti": "5 Ge (4 at 2.60 and 1 at 2.62 Å), 4 Fe at 2.92 Å and 4 Ti at 3.31 Å", "Fe": "4 Ge at 2.54 Å, 4 Fe at 2.55 Å and 4 Ti at 2.92 Å [cuboctahedron]", "Ge": "4 Fe at 2.54 Å and 5 Ti (4 at 2.60 and 1 at 2.62 Å)"}, "shortest_distances_of_other_pairs_Å": {"Ge–Ge": 3.58}, "lowest_mixture_of_other_formulas": [{"formula": "Ti5Ge4", "space_group": "Pnma", "share_of_atoms": 0.6, "formation_energy_eV_per_atom": -0.737, "structure_is_from": "the Materials Project"}, {"formula": "Fe9Ge", "space_group": "C2/m", "share_of_atoms": 0.222, "formation_energy_eV_per_atom": -0.05, "structure_is_by_analogy": true}, {"formula": "Fe3Ge", "space_group": "Pm-3m", "share_of_atoms": 0.178, "formation_energy_eV_per_atom": -0.075, "structure_is_from": "the Materials Project"}], "energy_above_that_mixture_meV_per_atom": -35}, "notes_on_the_results": {"notes": ["The crystal lies 11 meV per atom above another structure of this formula, one from our own calculations in space group Pnma. That structure has a formation energy of −0.513 eV per atom and 14.3 Å³ per atom, and is listed with 12 atoms in its primitive cell. On its own mesh of k-points, that structure's gap is zero in r²SCAN."]}, "run_times": {"relaxation_and_ground_state": ["The learned potential PET-OMat, first guess at the structure, which DFT may not use (6 atoms): 11 s on 4 vCPUs (AMD EPYC).", "r²SCAN single point, 12 runs: from 7 s (6 atoms, 512 k-points, spin-polarised, light settings) to 26 s (6 atoms, 1,024 k-points, spin-polarised) on 4 vCPUs (Intel Xeon), summing to 2.7 min.", "r²SCAN single point, 5 runs (spin-polarised): from 9 s (12 atoms, 512 k-points) to 42 s (24 atoms, 128 k-points, light settings) on 16 vCPUs (Intel Xeon), summing to 2.0 min.", "r²SCAN relaxation (6 atoms, 400 k-points, spin-polarised, 7 steps): 52 s on 4 vCPUs (Intel Xeon).", "r²SCAN relaxation, 3 runs (spin-polarised): from 11 s (12 atoms, 200 k-points, 6 steps) to 23 s (12 atoms, 200 k-points, 7 steps) on 16 vCPUs (Intel Xeon), summing to 54 s.", "r²SCAN single point with band energies (6 atoms, 1,024 k-points, bands at 223 k-points, spin-polarised): 39 s on 16 vCPUs (Intel Xeon).", "Together these used 72 vCPU-minutes."]}}